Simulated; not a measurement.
{"formula": "Sr3AlSb3", "space_group": "Pnma", "property": "electric field gradients and quadrupole couplings", "method": {"name": "r²SCAN+rVV10", "program": "dft", "known_error": "In our tests on 74 crystals, 83 quadrupole couplings of various elements lay typically 10% from the measured ones, and within 25% four times in five, though small ones can be far off."}, "notes": ["The gradients are for atoms at rest. Vzz is the tensor's principal value of largest size. A coupling is the size of eQVzz/h, for the isotope's tabulated quadrupole moment Q (Stone, IAEA, INDC(NDS)-0833, 2021). A site's number counts its element's sites in the structure's order.", "Spin–orbit coupling is left out, which can move the gradients at and beside Sb. In our tests it moved some heavy elements' by next to nothing, and Bi's in Bi₂Se₃ by over half.", "The remaining notes are on the crystal's structure and ground state.", "Without spin–orbit coupling, a narrow gap in r²SCAN+rVV10 of a compound of Sb, Te, Hg or Tl can be too wide as well as too narrow.", "With spin–orbit coupling a gap in r²SCAN+rVV10 is usually too narrow, so it needn't be nearer the real one than the gap without."], "caution": "Some of these results are doubtful; see the notes after them.", "values": {"sites": {"Sr1": {"Vzz_1e21_V_per_m2": 2.89, "asymmetry": 0.54, "isotope": "87Sr", "quadrupole_coupling_size_MHz": 21.3, "highest_NQR_line_MHz": 3.46}, "Sr2": {"Vzz_1e21_V_per_m2": 5.27, "asymmetry": 0.13, "isotope": "87Sr", "quadrupole_coupling_size_MHz": 38.9, "highest_NQR_line_MHz": 6.47}, "Sr3": {"Vzz_1e21_V_per_m2": 2.01, "asymmetry": 0.45, "isotope": "87Sr", "quadrupole_coupling_size_MHz": 14.8, "highest_NQR_line_MHz": 2.42}, "Al": {"Vzz_1e21_V_per_m2": -0.55, "asymmetry": 0.69, "isotope": "27Al", "quadrupole_coupling_size_MHz": 1.96, "highest_NQR_line_MHz": 0.546}, "Sb1": {"Vzz_1e21_V_per_m2": -20.0, "asymmetry": 0.88, "Vzz_axis": "at 87° to its shortest bond (to Al)", "isotope": "121Sb", "quadrupole_coupling_size_MHz": 262, "highest_NQR_line_MHz": 70.7}, "Sb2": {"Vzz_1e21_V_per_m2": 24.2, "asymmetry": 0.38, "Vzz_axis": "at 12° to its shortest bond (to Al)", "isotope": "121Sb", "quadrupole_coupling_size_MHz": 317, "highest_NQR_line_MHz": 92.7}, "Sb3": {"Vzz_1e21_V_per_m2": 20.9, "asymmetry": 0.03, "Vzz_axis": "towards a neighbouring Al", "isotope": "121Sb", "quadrupole_coupling_size_MHz": 275, "highest_NQR_line_MHz": 82.4}}}, "structure": {"cell": {"a": 13.489, "b": 4.672, "c": 14.79}, "sites": [["Sr", "4c", 0.065, 0.25, 0.1085], ["Sr", "4c", 0.2727, 0.25, 0.2807], ["Sr", "4c", 0.355, 0.25, 0.9918], ["Al", "4c", 0.0675, 0.25, 0.7039], ["Sb", "4c", 0.0345, 0.25, 0.3451], ["Sb", "4c", 0.1082, 0.25, 0.8856], ["Sb", "4c", 0.2467, 0.25, 0.619]], "relaxed_in": "r²SCAN+rVV10", "starting_structure": "a guess, made by putting other elements into another crystal's structure, and relaxing or resizing it with learned potentials"}, "ground_state": {"method": "r²SCAN+rVV10", "program": "dft", "energy_above_hull_meV_per_atom": 12, "magnetic_order": "none"}, "notes_on_the_results": {"notes": ["By Löwdin's projections, Sb1's p orbital along the axis of Vzz holds 1.46 electrons, and the two across it 1.21 each on average; Sb2's p orbital along the axis of Vzz holds 1.13 electrons, and the two across it 1.40 each on average; Sb3's p orbital along the axis of Vzz holds 1.13 electrons, and the two across it 1.39 each on average. These counts move charge from anions to cations, so they compare only between sites with like neighbours, and to about 0.03 electron. In our tests such counts followed large changes of a gradient, but not always those of about 10%.", "Where the asymmetry is near 1, Vzz's sign and axis say little.", "The remaining notes are on the crystal's structure and ground state.", "The crystal lies 12 meV per atom above another structure of this formula, one from the Materials Project in space group Cmce.", "The ground state's band edges weren't searched for again with spin–orbit coupling, so its gap with that may be too wide."]}, "run_times": {"this_property": ["r²SCAN+rVV10 single point with electric field gradients (28 atoms, 60 k-points): 31 s on 16 vCPUs (Intel Xeon).", "r²SCAN+rVV10 single point (28 atoms, 60 k-points): 31 s on 16 vCPUs (AMD EPYC).", "Together these used 17 vCPU-minutes."]}}